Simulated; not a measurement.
{"formula": "Na2IrO3", "space_group": "C2/m", "property": "relaxed structure and ground state", "method": {"name": "MS2", "program": "VASP 6.6.1", "in_general": "The crystal is relaxed with density functional theory in VASP, a plane-wave PAW code, using MS2, a meta-GGA functional, with spin. DFT starts from a learned potential's guess (PET-MAD or PET-OMat) where that lies near the starting structure, and from the starting structure too where the guess goes far. A few collinear magnetic orders are tried wherever a moment survives, and the relaxation keeps the starting symmetry unless such an order lowers it. All this is at 0 K, for perfectly ordered crystals, without zero-point energy, spin–orbit coupling, a Hubbard U or long-range dispersion forces. VASP gives the energies, forces and stresses, and our own optimiser moves the atoms and the cell, with the stress corrected for the finite cutoff. In our tests, runs on one structure settled in states up to 0.17 eV per atom apart, and volumes were up to 8% too small.", "caveats": ["The ground state's runs didn't search the filling of the open d or f shell, so a state of lower energy, perhaps with a gap, may have been missed.", "In our tests on magnetic metals, MS2's runs in VASP on one structure settled in states up to 0.17 eV per atom apart."]}, "caution": "Some of these results are doubtful; see the notes after them.", "structure": {"cell": {"a": 5.463, "b": 9.439, "c": 5.55, "beta": 109.56}, "sites": [["Na", "2a", 0, 0, 0], ["Na", "2d", 0, 0.5, 0.5], ["Na", "4g", 0, 0.3402, 0], ["Ir", "4h", 0, 0.167, 0.5], ["O", "4i", 0.2025, 0, 0.7073], ["O", "8j", 0.2452, 0.1849, 0.2945]], "relaxed_in": "MS2", "starting_structure": "a calculated one from the Materials Project", "before_relaxation": {"space_group": "C2/m", "cell": {"a": 5.477, "b": 9.47, "c": 5.533, "beta": 109.67}, "sites": [["Na", "2a", 0, 0, 0], ["Na", "2d", 0, 0.5, 0.5], ["Na", "4g", 0, 0.3405, 0], ["Ir", "4h", 0, 0.1669, 0.5], ["O", "4i", 0.204, 0, 0.709], ["O", "8j", 0.2453, 0.1843, 0.2928]]}}, "values": {"volume_Å3_per_atom": 11.24, "density_g_per_cm3": 7.05, "formation_energy_eV_per_atom": -1.225, "band_gap_eV": 0.0, "magnetic_order": "ferromagnetic", "net_spin_moment_μB_per_formula_unit": 1.0, "largest_atomic_spin_moment_μB": 0.46}, "notes_on_the_results": {"notes": ["Relaxed Na₂IrO₃: space group C2/m, 12 atoms in the primitive cell, 11.24 Å³ per atom, 7.05 g/cm³", "Neighbours: Na1 has 6 O (2 at 2.25 and 4 at 2.46 Å) [NaO₆ octahedron, angles 79 to 101°]. Na2 has 6 O (2 at 2.28 and 4 at 2.29 Å) [NaO₆ octahedron, angles 80 to 100°]. Na3 has 6 O (2 at 2.27, 2 at 2.41 and 2 at 2.49 Å) [NaO₆ octahedron, angles 78 to 102°]. Ir has 6 O (2 at 2.03 and 4 at 2.04 Å) [IrO₆ octahedron, angles 79 to 95°]. O1 has 2 Ir at 2.04 Å (101° apart) and 4 Na (1 at 2.25, 1 at 2.28 and 2 at 2.41 Å). O2 has 2 Ir at 2.03 and 2.04 Å (101° apart) and 4 Na at 2.27 to 2.49 Å. The shortest Na–Na distance is 3.02 Å, Na–Ir 3.14 Å and Ir–Ir 3.15 Å.", "Formation energy: −1.225 eV per atom, from bcc Na (space group Im-3m), fcc Ir (space group Fm-3m) and O₂ molecules.", "Magnetism: undecided, since the lowest states are too close to rank with confidence. One has opposed spins and no net moment, and the results here are for another, which is ferromagnetic, with a net moment of 1.00 μB per formula unit (μ₀M = 0.173 T). The moments within atomic spheres, whose radii are about 0.4 of each atom's shortest bond and so grow with it, are Ir 0.46, O1 0.11, O2 0.11 μB.", "No state is clearly lower than this one, of those found from 14 collinear starts. On the structure relaxed from parallel spins, rougher runs with fewer k-points give the states these energies in meV per Ir, by the share of Ir–Ir pairs that are opposed: none at 3.15 Å, all at 5.53 Å and all at 5.55 Å, −0.8; parallel, 0; 1/3 at 3.15 Å, none at 5.53 Å and none at 5.55 Å, +36; 1/3 at 3.15 Å, all at 5.53 Å and all at 5.55 Å, +38. With the full k-points, and relaxed only where that promised a gain, the best other state lies 1.8 meV per Ir lower. That is within these runs' error, and here parallel spins are shown. The list leaves out further states, from +43 up.", "Band gap (MS2): none, as the valence and conduction bands overlap, by at least 0.06 eV. The density of states at the Fermi level, averaged over about 0.1 eV, is 0.12 per eV per atom. Its spin polarisation is 100%, in favour of the minority spin. It is a half-metal: the majority spin has a gap of 2.28 eV, with the Fermi level 0.24 eV above the gap's lower edge."]}, "run_times": {"this_calculation": ["VASP, MS2 single point, 9 runs (12 atoms, light settings): from 2.0 min (96 k-points) to 16 min (144 k-points, spin-polarised) on 4 vCPUs, summing to 85 min.", "VASP, MS2 single point, 15 runs (spin-polarised): from 5.2 min (24 atoms, 48 k-points, light settings) to 77 min (24 atoms, 225 k-points) on 16 vCPUs, summing to 4.0 h.", "The learned potential PET-OMat, finite-difference Hessian to precondition DFT's relaxation, 2 runs (12 atoms): 9 s each on 4 vCPUs.", "VASP, MS2 relaxation, 2 runs (12 atoms, 84 k-points, spin-polarised): 11 min (3 steps) and 18 min (4 steps) on 16 vCPUs.", "VASP, MS2 single point with band energies (12 atoms, 450 k-points, bands at 1,237 k-points, spin-polarised): 2.2 h on 16 vCPUs (AMD EPYC).", "Together these used 114 vCPU-hours."]}}